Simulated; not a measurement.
{"formula": "Ge2Sb2Te5", "space_group": "Cm", "property": "surface energy and work function", "of": {"face": "(0 1 0)", "termination": "Ge2Sb2Te5, with Ge2Sb2Te5 at 3.02 Å beneath it as cut"}, "method": {"name": "r²SCAN+rVV10 on a slab", "program": "dft", "known_error": "In our r²SCAN tests, work functions were 0.2 eV too low on average and up to 0.7 (37 faces of 16 crystals), and five elements' mean surface energies within 21% of measurement; compounds' are untested."}, "notes": ["The surface stress is rough: in our test on one face of a metal, it went from 0.8 to 1.9 N/m with the mesh and the thickness.", "The cut breaks 4.3 Ge–Te (3.03 to 3.04 Å) and 4.3 Sb–Te (3.02 to 3.04 Å) bonds per nm², for the two new faces together.", "The slab is bare and stoichiometric. A learned potential (PET-OMat) chose its cut and starting positions, from which r²SCAN+rVV10 relaxed it, with its middle held. A reconstruction may have been missed, and no other thickness was tried.", "The values leave out spin–orbit coupling."], "caution": "Some of these results are doubtful; see the notes after them.", "structure": {"cell": {"a": 13.703, "b": 6.035, "c": 9.691, "beta": 136.11}, "sites": [["Ge", "2a", 0, 0, 0], ["Ge", "2a", 0.208, 0, 0.8004], ["Sb", "2a", 0.3817, 0, 0.5731], ["Sb", "2a", 0.5973, 0, 0.4206], ["Te", "2a", 0.079, 0, 0.4054], ["Te", "2a", 0.2747, 0, 0.1896], ["Te", "2a", 0.4848, 0, 0.0058], ["Te", "2a", 0.6879, 0, 0.8102], ["Te", "2a", 0.891, 0, 0.6189]], "relaxed_in": "r²SCAN+rVV10", "starting_structure": "a calculated one from the Materials Project", "slab": {"atoms": 36, "thickness_A": 12.1, "surface_cell": {"a": 9.5, "b": 9.69, "gamma": 88.9}}}, "values": {"surface_energy_J_per_m2": 0.32, "work_function_eV": null, "tensile_surface_stress_averaged_over_directions_N_per_m": -0.2, "outer_atoms_move_out_from_slab_middle_A": {"Ge": -0.27, "Te": {"least": -0.2, "greatest": 0.04}, "Sb": -0.13}}, "ground_state": {"method": "r²SCAN+rVV10", "program": "dft", "energy_above_hull_meV_per_atom": 58, "magnetic_order": "none"}, "notes_on_the_results": {"notes": ["The crystal has next to no gap, but the slab has one of 0.22 eV, and its Fermi level is taken at the middle of that. So its levels are unreliable, and aren't given as values.", "The atoms of so soft a crystal can stay where the learned potential left them, with forces under the limit, so the outer atoms' moves are unsure.", "The remaining notes are on the crystal's structure and ground state.", "Another structure of this formula, one from the Materials Project in space group P-3m1, whose strongest bonds, judged by their lengths, form layers, lies 35 meV per atom below the crystal.", "The ground state's bands, in r²SCAN+rVV10, touch or overlap only slightly, and that functional can close a real gap."]}, "run_times": {"this_property": ["The learned potential PET-OMat, first guess at the structure, which DFT may not use (9 atoms): 11 s on 4 vCPUs (AMD EPYC).", "The learned potential PET-OMat, screening and relaxations of candidate slabs, 3 runs (at most 128 atoms): from 39 s (1 face) to 4.9 min (17 faces) on 16 vCPUs, summing to 6.9 min.", "r²SCAN+rVV10 relaxation in a fixed cell, 5 runs (cell with vacuum): from 37 s (18 atoms, 36 k-points, 5 steps) to 3.3 min (36 atoms, 20 k-points, 8 steps) on 16 vCPUs (AMD EPYC), summing to 8.8 min.", "r²SCAN+rVV10 single point, 10 runs: from 38 s (18 atoms, 81 k-points, cell with vacuum) to 2.4 min (18 atoms, 400 k-points) on 16 vCPUs (AMD EPYC), summing to 14 min.", "r²SCAN+rVV10 single point with band energies, 3 runs (cell with vacuum): from 52 s (18 atoms, 81 k-points, bands at 13 k-points) to 2.3 min (36 atoms, 36 k-points, bands at 14 k-points) on 16 vCPUs (AMD EPYC), summing to 4.1 min.", "Together these used 9.1 vCPU-hours.", "These runs were for 5 cuts of its faces together."]}}